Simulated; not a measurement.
{"formula": "Ge4Se3S", "space_group": "P-1", "property": "a dopant's or impurity's charge states, levels and formation energy", "of": {"defect": "Pb on Ge's site", "site": ["Ge", "2i", 0.2437, 0.8702, 0.3798]}, "series": ["Guests on Ge's site in Ge4Se3S (P-1)", "Pb on Ge's site in different crystals"], "results": {"r²SCAN+rVV10": {"method": {"name": "r²SCAN+rVV10 supercell at one k-point, searched from several starting structures in PBEsol, corrected for its size, and set against HSE06's band edges, with the energies of the states that are stable or nearly so from a larger supercell of 144 atoms at four k-points", "program": "VASP 6.6.1 for the supercells and the alignment of the band edges, and our DFT code for the host's permittivities, gap in HSE06 and competing phases, with our own scripts for the search, the relaxations and the size correction", "known_error": "As it's run here, against 16 measured levels of s and p elements on a site (12 in Si or Ge), this method was 0.09 eV off on average, or 7% of the gap (34% at worst), where guessing mid-gap is 31% off. That passed our mark. It gave no value for 2 more. The tests of the method as it's run here weren't blind: the calculation, and our rules for which values count, were refined after results on those cases had been seen, though nothing was fitted to them. Formation energies were checked only for 8 interstitial 3d metals in Si, and were 0.43 eV (16%) from measured ones on average, and mostly too low.", "formation_energies": "They are VASP's, all shifted by under 0.01 eV, which is our DFT code's difference from it on single points at a charge of 0, each with its own elements. That is because VASP's PAW files here are lighter."}, "values": {"host_band_gap_in_HSE06_eV": 1.46, "stable_charges": [0], "transition_levels": [], "formation_energy_with_fermi_level_at_valence_band_top_eV": {"0": 0.16}, "formation_energy_with_fermi_level_in_mid_gap_eV": 0.16, "growth_for_these_energies": {"favours_the_defect": "most", "chemical_potentials_from_elements_at_0_K_eV": {"Pb": -0.92, "Ge": 0.0}, "in_equilibrium_with": ["the phases into which the crystal would decompose, in its place", "elemental Ge", "solid GeS₂ from the Materials Project", "solid PbGeS₃ from the Materials Project"]}}, "bader_charges": {"method": "Bader's partition of r²SCAN+rVV10's density in our DFT code, on VASP's structures and spins, in units of e. They are usually much smaller than formal charges.", "by_the_cell's_charge": {"0": {"guest": 0.94, "atom_that_it_replaces": 0.75, "nearest_neighbours": [{"element": "Ge", "count": 2, "mean_charge": 0.71, "in_the_perfect_crystal": 0.74}, {"element": "Se", "count": 3, "mean_charge": -0.72, "in_the_perfect_crystal": -0.68}, {"element": "S", "count": 2, "mean_charge": -0.88, "in_the_perfect_crystal": -0.86}]}}}, "second_code": {"method": "Our DFT code repeated the stable states in r²SCAN+rVV10 as single points on VASP's structures and spins, with its own PAW files and its own energies of the elements. It then searched each for a lower electronic state, with the spin free and the atoms held. The structures, the band edges, any change in a larger supercell and any hydrogen-like estimate are taken from the first calculation, so those aren't checked.", "formation_energy_from_the_elements_in_mid_gap": {"VASP_eV": -0.76, "dft_eV": -0.76, "difference_as_percent": -0.1}, "search_by_charge": {"0": "It found no state more than 0.05 eV lower."}}}, "HSE06": {"method": {"name": "HSE06 supercell at one k-point, with the atoms relaxed from where r²SCAN+rVV10 left them after a search in PBEsol, and corrected for its size, with r²SCAN+rVV10's changes of energy in a larger supercell of 144 atoms at four k-points", "program": "Our DFT code, after the semilocal runs in VASP 6.6.1, with our own scripts for the search, the relaxations and the size correction", "known_error": "As it's run here, against 18 measured levels of s and p elements on a site (13 in Si or Ge), this method was 0.08 eV off on average, or 9% of the gap (36% at worst), and mostly too high, where guessing mid-gap is 32% off. That passed our mark. The tests of the method as it's run here weren't blind: the calculation, and our rules for which values count, were refined after results on those cases had been seen, though nothing was fitted to them."}, "values": {"host_band_gap_eV": 1.47, "stable_charges": [0], "transition_levels": []}}, "DD-RSH-CAM": {"method": {"name": "DD-RSH-CAM supercell at one k-point, with the atoms relaxed from where r²SCAN+rVV10 left them after a search in PBEsol, and corrected for its size, with r²SCAN+rVV10's changes of energy in a larger supercell of 144 atoms at four k-points", "program": "Our DFT code, after the semilocal runs in VASP 6.6.1, with our own scripts for the search, the relaxations and the size correction", "known_error": "As it's run here, against 16 measured levels of s and p elements on a site (13 in Si or Ge), this method was 0.10 eV off on average, or 10% of the gap (42% at worst), and mostly too high, where guessing mid-gap is 31% off. That passed our mark. It gave no value for 2 more. The tests of the method as it's run here weren't blind: the calculation, and our rules for which values count, were refined after results on those cases had been seen, though nothing was fitted to them."}, "values": {"host_band_gap_eV": 1.41, "stable_charges": [0], "transition_levels": []}}}, "agreement": "The functionals r²SCAN+rVV10, HSE06 and DD-RSH-CAM agree that this defect stays neutral, with no donor or acceptor level. These results aren't independent: the hybrids start from r²SCAN+rVV10's structures and spins, or from each other's, and try no other charge, and r²SCAN+rVV10 takes HSE06's band edges.", "formation_energy_from_the_elements_in_mid_gap": {"about": "The guest comes from its element at 0 K, and any atom that it replaces returns to its own, so no compound limits their chemical potentials. The Fermi level is in the middle of HSE06's gap, and each method has its own lowest charge there. The elements have r²SCAN's structures and magnetic orders in each method, but for weak moments and moves worth under 0.05 eV, and any change that r²SCAN found in a larger supercell is added in each. Unless it's noted otherwise, the r²SCAN and rev-vdW-DF2 values are VASP's, shifted by our DFT code's difference from it on single points in r²SCAN. The HSE06 value comes from the same code and supercells as its levels, with no dispersion forces. The rev-vdW-DF2 value comes from single points in VASP on r²SCAN's structures and spins, at each charge within 0.5 eV of the lowest in r²SCAN. HSE06's and rev-vdW-DF2's formation energies haven't been checked against measurements.", "r²SCAN+rVV10": {"program": "VASP, shifted towards our DFT code", "charge": 0, "energy_eV": -0.76}, "HSE06": {"program": "our DFT code", "charge": 0, "energy_eV": -0.6, "by_charge_with_fermi_level_at_valence_band_top_eV": {"0": -0.6}}, "rev-vdW-DF2": {"program": "VASP, shifted towards our DFT code", "charge": 0, "energy_eV": -0.36}, "agreement": {"on_the_sign": "they agree", "spread_eV": 0.4, "spread_as_percent_of_the_mean_size": 70}}, "explaining_quantities": {"about": "These are for the first supercell, and the charges that came out stable, except those whose energy is only an estimate. Each functional relaxes from the last one's structure, and stops once it's predicted to gain under 8 meV more (16 in r²SCAN, after its first step), so distances may be a few hundredths of an Å off its own minimum, or still the last one's. One k-point can split bonds that should be equal, by as much as 6% for a soft centre in a narrow gap, and so a splitting of that size doesn't show a real distortion. A guest's move off its site may be false too. Orbitals are Kohn–Sham ones at the supercell's one k-point, which misses the band edges, and count from that functional's own valence-band top with no correction for the cell's charge, so they aren't transition levels. The nearest atoms needn't all be bonded.", "host_band_edges_on_r²SCAN+rVV10's_structure_with_the_mean_potentials_aligned": {"r²SCAN+rVV10": {"valence_band_top_eV": 0.0, "conduction_band_bottom_eV": 1.1}, "HSE06": {"valence_band_top_eV": -0.16, "conduction_band_bottom_eV": 1.3}}, "host_static_permittivity_in_r²SCAN_principal_values": [17.0, 17.6, 21.9], "r²SCAN+rVV10": {"moments_and_shares": "within VASP's atomic spheres", "nearest_atoms_of_the_replaced_atom_Å": {"S": [2.44], "Se": [2.56, 2.58]}, "by_charge": {"0": {"no_atom_moved_in_this_functional": true, "nearest_atoms_Å": {"S": [2.76, 3.32, 3.45], "Se": [2.82, 2.89, 3.39], "Ge": [3.31, 3.31]}, "guest_off_its_site_Å": 0.26, "largest_move_of_a_host_atom_Å": 0.2, "the_cell's_moment_μB": 0, "highest_filled_orbital": {"eV": -0.15, "percent_on_the_guest": 0}, "lowest_empty_orbital": {"eV": 1.22, "percent_on_the_guest": 2}}}}, "HSE06": {"moments_and_shares": "Hirshfeld's and Voronoi's, in our DFT code", "nearest_atoms_of_the_replaced_atom_Å": {"S": [2.43], "Se": [2.56, 2.56]}, "by_charge": {"0": {"nearest_atoms_Å": {"S": [2.76, 3.32], "Se": [2.83, 2.89, 3.38], "Ge": [3.31, 3.31]}, "guest_off_its_site_Å": 0.27, "largest_move_of_a_host_atom_Å": 0.2, "the_cell's_moment_μB": 0, "highest_filled_orbital": {"eV": -0.15, "percent_on_the_guest": 1}, "lowest_empty_orbital": {"eV": 1.59, "percent_on_the_guest": 2}}}}, "DD-RSH-CAM": {"moments_and_shares": "Hirshfeld's and Voronoi's, in our DFT code", "nearest_atoms_of_the_replaced_atom_Å": {"S": [2.44], "Se": [2.56, 2.57]}, "by_charge": {"0": {"nearest_atoms_Å": {"S": [2.76, 3.31, 3.45], "Se": [2.84, 2.9, 3.38], "Ge": [3.3, 3.31]}, "guest_off_its_site_Å": 0.27, "largest_move_of_a_host_atom_Å": 0.2, "the_cell's_moment_μB": 0, "highest_filled_orbital": {"eV": -0.13, "percent_on_the_guest": 1}, "lowest_empty_orbital": {"eV": 1.54, "percent_on_the_guest": 2}}}}}, "structure": {"host": {"relaxed_in": "r²SCAN+rVV10", "relaxed_by": "our DFT code", "cell": {"a": 5.879, "b": 5.879, "c": 11.485, "alpha": 101.76, "beta": 102.22, "gamma": 100.71}, "sites": [["Ge", "2i", 0.1277, 0.246, 0.1248], ["Ge", "2i", 0.2418, 0.616, 0.6208], ["Ge", "2i", 0.2437, 0.8702, 0.3798], ["Ge", "2i", 0.3627, 0.2547, 0.8678], ["Se", "2i", 0.2075, 0.697, 0.1512], ["Se", "2i", 0.2975, 0.8064, 0.8498], ["Se", "2i", 0.3033, 0.2989, 0.3545], ["S", "2i", 0.1889, 0.2112, 0.6502]], "starting_structure": "an ordered model of a disordered alloy, made by putting other elements into a structure from the Materials Project or the Crystallography Open Database and relaxing it with the learned potential PET-OMat"}, "defect_in_r²SCAN+rVV10": {"supercell_vectors_Å": [[-11.759, 0.017, -0.021], [3.539, -2.952, -10.849], [-3.71, -11.548, 0.007]], "the_16_nearest_atoms_from_the_guest_by_charge_Å": {"0": [["S", -2.68, -0.36, -0.56], ["Se", -0.15, 2.76, -0.52], ["Se", 0.42, -0.34, -2.84], ["Ge", -0.45, -2.17, 2.45], ["Ge", 2.06, 0.85, 2.46], ["S", -1.5, 1.24, 2.69], ["Se", 0.94, -3.2, -0.57], ["S", 3.37, -0.37, -0.61], ["Ge", -2.52, -2.74, -0.25], ["Se", 2.07, -1.7, 2.7], ["Ge", 2.36, 3.08, -0.24], ["Ge", -2.96, 0.0, -2.92], ["Ge", 2.93, 0.0, -3.0], ["Ge", 0.49, -2.85, -3.09], ["Ge", -0.57, 2.94, -3.03], ["Ge", 3.45, -2.78, -0.26]]}}}, "notes": {"on all the methods": ["Charges from +2 to −2 were calculated, in a supercell of 64 atoms whose images lie 11.8 Å apart. There, at one mean-value k-point, away from Γ, VASP relaxed 63 defect structures with PBEsol, and then, with r²SCAN+rVV10, the best at each charge that the defect held. A relaxation stops, often at its first step in the second functional, once it is predicted to gain under 4 meV more in the first or 8 meV in the second (16 after its first step), and that gain is counted. One that runs out of steps may have up to 50 meV left. The size correction (after Kumagai and Oba) uses a static permittivity of 17 to 22 by axis. Of the structures in PBEsol, 4 began from random distortions on the reported site, at a charge of 0. Where PBEsol left other forms near the best there, the lowest few were relaxed in r²SCAN+rVV10 too. That stage found no clearly lower state that is counted. Each of three sites of Ge had its own search through the charges. The numbers here are for the site Ge3, on which the defect costs least in r²SCAN+rVV10, to within 0.1 eV, in mid-gap. Of the four sites that Ge has, only three were calculated.", "Spin–orbit coupling is left out, and could move a level in the 6p shell of Pb by half an eV or more, though hardly one in its 6s shell.", "The levels on the other sites are only for information, and are from r²SCAN+rVV10's energies in the first supercell, counted from HSE06's valence-band top. On Ge2 it costs 0.02 eV more in mid-gap, and has no level in the gap. On Ge1 it costs 0.08 eV more in mid-gap, and has no level in the gap.", "An electron that might trap itself beside it wasn't sought.", "Only the nearest neighbours are listed, so longer bonds may be left out.", "An element's sites are numbered in the order in which the structure lists them.", "Every value leaves out spin–orbit coupling, which in r²SCAN+rVV10 hardly changes the host's gap.", "The host was relaxed with its symmetry kept. On a coarser k-mesh that both codes took, VASP's gap with the supercell's PAW files differs from our DFT code's in HSE06 by −0.006 eV (−0.4%), and in DD-RSH-CAM by +0.026 eV (+1.8%).", "DD-RSH-CAM's share of exact exchange comes from the electronic permittivity in r²SCAN, and wasn't made self-consistent. Fitted to the screening in the random-phase approximation on r²SCAN's bands, its inverse range is 1.24 Å⁻¹.", "The search can still miss a lower structure. In 91 settled defects of a random sample, twelve further random starting structures at each charge that they held lowered the least energy at some Fermi level by over 0.1 eV in 11, in r²SCAN's first supercell. The median of those falls was 0.4 eV (17% of the gap), and the largest 1.9 eV. Counting unstable charges too, 27 of 424 states fell by over 0.1 eV. This record's values include no such further random structures.", "To scale any error here, 0.1 eV is 6.9% of this crystal's gap in HSE06. The tests and other runs of ours that the methods' notes cite mostly used earlier builds of the programs."], "on r²SCAN+rVV10": ["Aligned by the mean electrostatic potential, HSE06's valence-band top lies 0.16 eV below r²SCAN+rVV10's, and its conduction-band bottom 0.19 eV above r²SCAN+rVV10's, whose gap is 1.10 eV with the supercell's settings. Unless it is said below, a deep level stays put while those edges move, so its depth changes by that edge's shift.", "With r²SCAN+rVV10, VASP also relaxed the states that are stable or nearly so in a larger supercell, of 144 atoms whose images lie 15.6 Å apart, and corrected them likewise. That changed their energies by 0.00 eV at 0. In that cell they and the perfect crystal were last relaxed with four k-points in place of one, which by itself changed their energies by up to 0.01 eV. The results include those changes, while the structures are the first cell's. Any other charge takes the change of the nearest one that was repeated. Counting from the valence-band top, the first cell alone gave no level in the gap.", "The defect is neutral at every Fermi level, with no level in the gap.", "At a charge of 0, it has 2 S at 2.76 to 3.32 Å, 3 Se at 2.82 to 3.39 Å and 2 Ge at 3.31 Å, where Ge had 2 S at 2.43 to 3.45 Å, 3 Se at 2.56 to 3.40 Å and 2 Ge at 3.40 to 3.48 Å, and lies 0.3 Å off the site.", "These energies put the crystal 31 meV per atom above its competing phases of other formulas, so it is taken as level with them, which narrows the chemical potentials' range or fixes them.", "The chemical potentials rest on energies at 0 K in r²SCAN+rVV10, by our DFT code, of the elements, the host and any competing phases, each relaxed within its symmetry and searched for lower magnetic states in small cells. Those phases were picked from lists of known and predicted crystals by earlier calculations and learned potentials' estimates, so one may have been missed. Unmeasured cells that seem to be only the host with a little of the guest weren't counted."], "on HSE06": ["Our DFT code then relaxed the perfect cell and one of the defect's structures in HSE06, on the same lattice but without dispersion forces. The perfect cell's atoms moved by up to 0.02 Å, which gained 0.02 eV, and the defect's structures were given the same moves beforehand. The valence-band top and the gap of 1.47 eV are HSE06's by our DFT code for the crystal's own cell, whose atoms were relaxed likewise, but on a k-mesh and with its symmetry kept. That widened the gap by 0.01 eV.", "At each structure's end our DFT code searched for a lower electronic state, with the net spin free. The atoms were held in that search, so it can miss a state that is lower only once they have moved. For the states that count it found none more than 0.03 eV lower.", "With r²SCAN+rVV10, VASP also relaxed the states that are stable or nearly so in a larger supercell, of 144 atoms whose images lie 15.6 Å apart, and corrected them likewise. That changed their energies by 0.00 eV at 0. In that cell they and the perfect crystal were last relaxed with four k-points in place of one, which by itself changed their energies by up to 0.01 eV. HSE06 wasn't run in that cell, and its energies at those charges are given the same changes. Any other charge takes the change of the nearest one that was repeated.", "The defect is neutral at every Fermi level, with no level found in the gap. No positive state was found to be stable in the gap. No negative state was found to be stable in the gap.", "Counting from the valence-band top, the study from r²SCAN+rVV10's energies, in HSE06's gap of 1.46 eV on r²SCAN's structure, has no level in the gap.", "At a charge of 0, it has 2 S at 2.76 to 3.32 Å, 3 Se at 2.83 to 3.38 Å and 2 Ge at 3.31 Å, where Ge had 2 S at 2.43 to 3.46 Å, 3 Se at 2.55 to 3.41 Å and 2 Ge at 3.42 to 3.49 Å, and lies 0.3 Å off the site.", "The defect's own relaxation in HSE06 gained 0.01 eV at 0."], "on DD-RSH-CAM": ["Our DFT code then relaxed the perfect cell and one of the defect's structures in DD-RSH-CAM, on the same lattice but without dispersion forces. The perfect cell's atoms moved by up to 0.02 Å, which gained 0.01 eV, and the defect's structures were given the same moves beforehand. The valence-band top and the gap of 1.41 eV are DD-RSH-CAM's by our DFT code for the crystal's own cell, whose atoms were relaxed likewise, but on a k-mesh and with its symmetry kept. That hardly changed the gap. DD-RSH-CAM's share of exact exchange falls from 100% at short range to 8% at long range, which is the inverse of the crystal's electronic permittivity, and is half way between at 0.4 Å.", "At each structure's end our DFT code searched for a lower electronic state, with the net spin free. The atoms were held in that search, so it can miss a state that is lower only once they have moved. For the states that count it found none more than 0.03 eV lower.", "With r²SCAN+rVV10, VASP also relaxed the states that are stable or nearly so in a larger supercell, of 144 atoms whose images lie 15.6 Å apart, and corrected them likewise. That changed their energies by 0.00 eV at 0. In that cell they and the perfect crystal were last relaxed with four k-points in place of one, which by itself changed their energies by up to 0.01 eV. DD-RSH-CAM wasn't run in that cell, and its energies at those charges are given the same changes. Any other charge takes the change of the nearest one that was repeated.", "The defect is neutral at every Fermi level, with no level found in the gap. No positive state was found to be stable in the gap. No negative state was found to be stable in the gap.", "Counting from the valence-band top, the study from r²SCAN+rVV10's energies, in HSE06's gap of 1.5 eV, has no level in the gap.", "At a charge of 0, it has 2 S at 2.76 to 3.31 Å, 3 Se at 2.84 to 3.38 Å and 2 Ge at 3.30 Å, where Ge had 2 S at 2.43 to 3.45 Å, 3 Se at 2.56 to 3.40 Å and 2 Ge at 3.40 to 3.47 Å, and lies 0.3 Å off the site.", "The defect's own relaxation in DD-RSH-CAM gained 0.01 eV at 0."]}, "run_times": ["HSE06 single point, with a search for lower states, in our DFT code (64 atoms): 206 s on 8 vCPUs (AMD EPYC).", "HSE06 relaxation, with a search for lower states, in our DFT code, 2 runs (64 atoms): 131 to 703 s each on 8 vCPUs (AMD EPYC, Intel Xeon).", "HSE06 band edges of the host in our DFT code (16 atoms): 18 s on 16 vCPUs (AMD EPYC).", "HSE06 relaxation of the host's own cell in our DFT code (16 atoms): 236 s on 8 vCPUs (Intel Xeon).", "HSE06 band edges of the host in our DFT code (16 atoms): 35 s on 8 vCPUs (AMD EPYC).", "DD-RSH-CAM single point, with a search for lower states, in our DFT code (64 atoms): 311 s on 8 vCPUs (AMD EPYC).", "DD-RSH-CAM relaxation, with a search for lower states, in our DFT code, 2 runs (64 atoms): 286 to 444 s each on 8 vCPUs (AMD EPYC).", "DD-RSH-CAM band edges of the host in our DFT code (16 atoms): 32 s on 16 vCPUs (AMD EPYC).", "DD-RSH-CAM relaxation of the host's own cell in our DFT code (16 atoms): 495 s on 8 vCPUs (Intel Xeon).", "DD-RSH-CAM band edges of the host in our DFT code (16 atoms): 177 s on 8 vCPUs (Intel Xeon).", "HSE06 single point of a reference in our DFT code, 2 runs (1 to 2 atoms): 15 to 16 s each on 8 vCPUs (AMD EPYC).", "r²SCAN+rVV10 single point, with a search for lower states, in our DFT code, 2 runs (64 atoms): 99 to 227 s each on 8 vCPUs (Intel Xeon).", "r²SCAN+rVV10 single point of a reference in our DFT code, 2 runs (1 to 2 atoms): 3 to 4 s each on 8 vCPUs (AMD EPYC)."]}